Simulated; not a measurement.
{"formula": "Sr2EuFeO5", "space_group": "Fmmm", "property": "band gap", "method": {"name": "HSE06, without phonons or spin–orbit coupling", "program": "dft", "known_error": "In our tests on 44 magnetic insulators of 3d metals, HSE06 missed the measured gap, mostly an edge of absorption, by 0.7 eV on average, and was usually too wide."}, "notes": ["Whether the gap is direct is judged in the zone of the magnetic cell, which is twice as large as the crystal's primitive cell and folds its bands.", "HSE06 can hold up moments and open a false gap in a compound that is really a metal, as many with one d electron or a mixed valence are.", "HSE06 with spin–orbit coupling isn't set up here for magnets.", "Spin–orbit coupling, which is left out, splits a partly filled f shell, and may change this gap markedly.", "The remaining notes are on the crystal's structure and ground state.", "r²SCAN puts Eu's filled 4f levels too high, which narrows the gap of a compound of divalent Eu or closes it, and its volume can be 5% too small. It also binds trivalent Eu too weakly, by about 0.6 eV for each Eu atom beyond its usual error, in our test against measurement.", "r²SCAN+U can choose the wrong magnetic order, or give one to a crystal that really has none."], "caution": "The crystal's structure or ground state is in some doubt; see the notes after the results.", "values": {"band_gap_eV": 2.2, "gap_type": "direct", "least_direct_gap_eV": 2.2, "band_gap_with_spin_orbit_eV": null, "sizes_of_the_largest_moments_within_atomic_spheres_μB": {"Eu": 5.91, "Fe": 3.69, "O": 0.2}}, "structure": {"cell": {"a": 9.487, "b": 9.523, "c": 11.325}, "sites": [["Sr", "8f", 0.25, 0.25, 0.25], ["Sr", "8g", 0.1709, 0, 0], ["Eu", "8h", 0, 0.3214, 0], ["Fe", "8i", 0, 0, 0.2481], ["O", "8e", 0.25, 0.25, 0], ["O", "16m", 0, 0.1529, 0.1438], ["O", "16n", 0.1432, 0, 0.3584]], "relaxed_in": "r²SCAN+U (U = 2.5 eV on Fe)", "starting_structure": "a calculated one from the Alexandria database"}, "ground_state": {"method": "r²SCAN+U", "program": "dft", "energy_above_hull_meV_per_atom": 67, "band_gap_eV": 0.19, "magnetic_order": "antiferromagnetic"}, "notes_on_the_results": {"notes": ["The remaining notes are on the crystal's structure and ground state.", "Its Eu has a moment of about 6 μB, which marks it as trivalent, or nearly so. The real trivalent ion has no moment in its ground state, since its orbital moment, which is left out here, cancels its spin. r²SCAN+U also puts its one empty majority-spin 4f level at or just above the Fermi level, which closes any real gap or makes it far too narrow.", "In its magnetic order, a distortion strains the crystal by up to 0.2% and shifts atoms by up to 0.07 Å, which is averaged out in the structure that is given."]}, "run_times": {"this_property": ["HSE06 single point with band energies, 2 runs (36 atoms, 18 k-points, bands at 7 k-points, spin-polarised): 1.9 to 2.4 min each on 32 vCPUs (Intel Xeon)."]}}